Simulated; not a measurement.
{"formula": "BaCaZn", "space_group": "Cmcm", "property": "one free layer's structure and bands, and the energy to peel it off the crystal", "method": {"name": "r²SCAN+rVV10", "program": "dft", "known_error": "In our tests its exfoliation energies lay within the wide scatter of measurements for three crystals and 35% under the one measurement for a fourth, and of gapless layers only graphene has been compared, whose work function it put 0.3 eV too low."}, "notes": ["Those differ slightly, which adds to the error of any difference between the runs, and can by itself fail a check.", "The layer's values leave out spin–orbit coupling.", "The layer was relaxed with about 14 Å of vacuum between its images, keeping its symmetry, and wasn't tested for distortions or unstable vibrations. Its cell is converged to about 0.3% by its stress, with any steps made between relaxations in fixed cells.", "The space group and the ground state are the bulk crystal's, as are the sizes of the errors in the later notes, though their warnings about the method hold for the layer too."], "caution": "Some of these results are doubtful; see the notes after them.", "structure": {"free_layer": {"layer_group_in_its_standard_setting": "pmma", "cell": {"a": 4.359, "b": 4.404, "gamma": 90.0}, "columns": ["element", "x", "y", "height_Å"], "atoms": [["Ba", 0.75, 0.0, -4.19], ["Ba", 0.25, 0.0, 4.19], ["Ca", 0.25, 0.5, -1.51], ["Ca", 0.75, 0.5, 1.51], ["Zn", 0.75, 0.0, -0.729], ["Zn", 0.25, 0.0, 0.729]], "relaxed_in": "r²SCAN+rVV10"}, "bulk_crystal": {"cell": {"a": 4.443, "b": 23.228, "c": 4.436}, "sites": [["Ba", "4c", 0, 0.1789, 0.25], ["Ca", "4c", 0, 0.4358, 0.25], ["Zn", "4c", 0, 0.0298, 0.25]], "relaxed_in": "r²SCAN+rVV10", "starting_structure": "a calculated one from the Alexandria database"}}, "values": {"exfoliation_energy_meV_per_Å2": 43.4, "exfoliation_energy_meV_per_atom": 143, "layer_band_gap_eV": 0.0, "layer_states_at_fermi_level_per_eV_per_atom": 0.91, "layer_work_function_eV": 2.41, "layer_magnetic_order": "none", "layer_thickness_between_outermost_nuclei_Å": 8.38, "layer_strain_when_freed_percent": {"least": -1.7, "greatest": -0.9}, "layer_spacing_in_the_crystal_Å": 11.61, "shortest_contact_between_layers_Å": 4.56}, "ground_state": {"method": "r²SCAN+rVV10", "program": "dft", "energy_above_hull_meV_per_atom": 21, "magnetic_order": "none"}, "notes_on_the_results": {"notes": ["The shortest contact between the crystal's layers is Ba–Ba, which may be partly a chemical bond, unlike those in the van der Waals crystals of our tests."]}, "run_times": {"this_property": ["r²SCAN+rVV10 single point, 3 runs (6 atoms, 1,014 k-points): 17 to 31 s each on 16 vCPUs (AMD EPYC), summing to 66 s.", "r²SCAN+rVV10 single point, 2 runs (6 atoms, 169 k-points, cell with vacuum): 23 to 50 s each on 4 vCPUs (AMD EPYC).", "r²SCAN+rVV10 single point, 2 runs (6 atoms, 169 k-points, spin-polarised, cell with vacuum): 87 to 96 s each on 16 vCPUs (AMD EPYC).", "r²SCAN+rVV10 relaxation in a fixed cell, 6 runs (6 atoms, 169 k-points, cell with vacuum): from 23 s (2 steps) to 2.8 min (spin-polarised, 4 steps) on 16 vCPUs (AMD EPYC), summing to 5.5 min.", "r²SCAN+rVV10 single point with band energies (6 atoms, 169 k-points, bands at 129 k-points, cell with vacuum): 20 s on 16 vCPUs (AMD EPYC).", "Together these used 2.8 vCPU-hours."]}}